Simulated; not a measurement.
{"formula": "La2Zr2O7", "space_group": "C2/m", "property": "point defect", "of": {"defect": "interstitial La"}, "method": {"name": "HSE06 supercell at one k-point, with the atoms held where r²SCAN left them after a search in PBEsol, and corrected for its size", "program": "VASP 6.6.1, with our DFT code for the band gap and the permittivities, and pydefect 0.10.1 for the correction"}, "notes": ["Charges from +3 to −3 were calculated, in a supercell of 55 atoms whose images lie 9.9 Å apart. There, at one mean-value k-point, away from Γ, VASP relaxed 19 defect structures with PBEsol, and then, with r²SCAN, the best at each charge that the defect held. A relaxation stops, often at its first step in the second functional, once it is predicted to gain under 4 meV more in the first or 8 meV in the second, and that gain is counted. One that runs out of steps may have up to 50 meV left. The size correction (after Kumagai and Oba) uses a static permittivity of 10.1 to 15.3 by axis.", "Each charge's spin was chosen at a k-point that splits degenerate levels, and in PBEsol unless another came close there, so a higher one may be the true one. Only its likeliest places were calculated, so a lower one may have been missed. Only the nearest neighbours are listed, so longer bonds may be left out.", "The remaining notes are on the crystal's structure and ground state.", "The gap in r²SCAN is typically 20 to 30% too narrow, by our tests."], "caution": "Some of these results are doubtful; see the notes after them.", "structure": {"cell": {"a": 7.189, "b": 10.04, "c": 5.651, "beta": 100.51}, "sites": [["La", "4g", 0, 0.3072, 0], ["Zr", "4i", 0.2531, 0, 0.4023], ["O", "2c", 0, 0, 0.5], ["O", "4i", 0.4412, 0, 0.7195], ["O", "8j", 0.2327, 0.1642, 0.2057]], "relaxed_in": "r²SCAN", "starting_structure": "a calculated one from the Alexandria database"}, "values": {"host_band_gap_eV": 5.64, "stable_charges": [3, 2, 1, -1, -2], "further_charges_may_be_stable": true, "transition_levels": [{"charges": "+3/+2", "above_valence_band_eV": 3.92, "below_conduction_band_eV": 1.72}, {"charges": "+2/+1", "above_valence_band_eV": 4.5, "below_conduction_band_eV": 1.14}, {"charges": "+1/-1", "above_valence_band_eV": 5.47, "below_conduction_band_eV": 0.17}, {"charges": "-1/-2", "above_valence_band_eV": 5.5, "below_conduction_band_eV": 0.14}]}, "ground_state": {"method": "r²SCAN", "program": "our DFT code", "energy_above_hull_meV_per_atom": 156, "magnetic_order": "none"}, "notes_on_the_results": {"notes": ["VASP then ran HSE06 on seven of the defect's structures and on the perfect cell, with the atoms held. Those are the states that were stable in r²SCAN or might become so, with any other spin that lay lowest in PBEsol but that neither of the two could hold, and the hybrid hasn't tested any other charge. The valence-band top is the perfect cell's highest level, moved by r²SCAN's step from its k-point to the true top, and the gap of 5.6 eV is HSE06's by our DFT code.", "As the Fermi level rises through the gap, the defect's charge goes from +3 to +2, then +1, then −1, then −2. (+3/+2) lies 3.92 eV above the valence-band top and 1.72 eV below the conduction-band bottom. (+2/+1) lies 4.50 eV above the valence-band top and 1.14 eV below the conduction-band bottom. (+1/−1) lies 5.47 eV above the valence-band top and 0.17 eV below the conduction-band bottom. It takes more than one electron at once, but there the charge 0 lies 0.07 eV higher, so near that a negative U isn't shown. (−1/−2) lies 5.50 eV above the valence-band top and 0.14 eV below the conduction-band bottom.", "Counting from the valence-band top, the study from r²SCAN's energies, in the same gap, has (+3/+2) at 3.85 eV; (+2/+1) at 4.43 eV; (+1/−2) at 5.29 eV.", "At a charge of +3, it has 6 O at 2.33 to 2.52 Å. At a charge of +2, with one unpaired electron and 66% of the atoms' spin on one La and one Zr, it has 6 O at 2.38 to 2.51 Å and 1 Zr at 2.88 Å. At a charge of +1, it has 6 O at 2.43 to 2.55 Å and 1 Zr at 2.83 Å. At a charge of −1, it has 6 O at 2.57 to 2.71 Å and 2 Zr at 2.75 to 2.87 Å. At a charge of −2, with one unpaired electron and 69% of the atoms' spin on one Zr and two La, it has 5 O at 2.46 to 2.79 Å and 1 Zr at 2.98 Å, and one O atom has moved 0.9 Å away from it.", "Where La has a partly filled d or f shell, its levels are less sure, since its structures and spins come from semilocal functionals, and a hybrid too can misplace such a shell. Much of the conduction-band bottom lies on La, whose 4f levels r²SCAN misplaces, so the defect's levels are less sure than usual. That near the conduction-band bottom, and at so high a charge, (−1/−2) may not lie in the gap at all, given the error of the correction for the cell's size.", "HSE06 often makes so wide a gap too narrow, by a few tenths of an eV or, in the widest, by over 2 eV, so levels may lie further from one edge or both than is given, and one just inside the true gap may be missed.", "The remaining notes are on the crystal's structure and ground state.", "The crystal lies 156 meV per atom above another structure of this formula, a measured one (COD 2002248) in space group Fd-3m."], "on_the_method": {"known_error": "This sort of defect wasn't checked systematically, but donors' levels deeper than 0.1 eV were 0.3 eV from measured ones on average, and anion vacancies' 0.5 eV."}}, "run_times": {"this_property": ["Our DFT code, r²SCAN single point (11 atoms, 48 k-points): 8 s on 4 vCPUs (AMD EPYC).", "Our DFT code, HSE06 single point with band energies (11 atoms, 30 k-points, bands at 3 k-points): 62 s on 16 vCPUs (AMD EPYC).", "Our DFT code, r²SCAN single point with band energies (11 atoms, 80 k-points, bands at 4 k-points): 9 s on 4 vCPUs (AMD EPYC).", "Our DFT code, r²SCAN DFPT Γ-point phonons, permittivity and Born charges with their ground state (11 atoms, 48 k-points, further k-points of its own for the field's response): 24 s on 16 vCPUs (AMD EPYC).", "pydefect, finite-size charge corrections, 31 runs: 2 to 3 s each on 4 vCPUs (AMD EPYC), summing to 70 s.", "Its runs, timed or not, include those on the perfect crystal, and the semilocal search for the defect's structures."]}}